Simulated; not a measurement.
{"formula": "Hf6FeTe2", "space_group": "P-62m", "property": "magnetocrystalline anisotropy and orbital moments", "method": {"name": "r²SCAN with spin–orbit coupling, in the projected form, by second variation, summed by tetrahedra", "program": "dft", "known_error": "On 20 ferromagnetic metals in our tests, given their measured structures and orders, it had the measured easy direction for 16 and the anisotropy constant within a factor of two for 10, but another order can reverse its sign. r²SCAN has no unique form for spins that can tilt. On 60 random magnets with small cells, in the DFT code but with smearing, older PAW data and coarser k-meshes, the spin–orbit part in its multicollinear form, which we trust less, differed from the projected form's by a median of 21%, and had the other sign for 6. In the projected form, second variation came within 10% of self-consistent runs for 56 of the 58 of those that had both."}, "notes": ["With so heavy an element, second variation can be a third off a self-consistent result.", "The anisotropy is for 0 K, and includes the dipolar energy. We haven't tested the orbital moments against measurements.", "An element's sites are numbered as they come in the structure.", "The remaining notes are on the crystal's structure and ground state.", "r²SCAN can give a metal moments that are too large, or that the real one lacks, and can choose the wrong order."], "caution": "The crystal's structure or ground state is in some doubt; see the notes after the results.", "structure": {"cell": {"a": 7.737, "c": 3.539}, "sites": [["Hf", "3f", 0.3993, 0, 0], ["Hf", "3g", 0.7589, 0, 0.5], ["Fe", "1a", 0, 0, 0], ["Te", "2d", "1/3", "2/3", 0.5]], "relaxed_in": "r²SCAN", "starting_structure": "a calculated one from the Alexandria database"}, "values": {"anisotropy_constant_MJ_per_m3": 0.23, "anisotropy_energy_meV_per_magnetic_atom": 0.26, "easy_axis": "c", "direction_is_clear_of_the_k_point_error": true, "orbital_moments_μB": {"spins along c": {"Hf2": -0.02, "Fe": 0.053}, "spins along a": {"Hf2": -0.018, "Fe": 0.055}}}, "ground_state": {"method": "r²SCAN", "program": "dft", "energy_above_hull_meV_per_atom": 28, "magnetic_order": "ferromagnetic", "kind_of_order_is_decided_in_this_method": false}, "notes_on_the_results": {"notes": ["Spin–orbit coupling is added to the collinear state by second variation. In r²SCAN the spin moments within atomic spheres are Hf2 −0.09, Fe 1.24 μB.", "The easy axis is c. Spins at right angles to it, along a, cost 0.261 meV per magnetic atom more, so K = 0.228 MJ/m³, to within about 0.068 from the k-points and how they are summed.", "In meV per magnetic atom, the energy along a less that along c is made of +0.207 from spin–orbit coupling in second variation with smearing, +0.052 from removing the smearing and +0.002 from the dipolar fields between the atoms (without a sample's shape). Half the change in each element's spin–orbit energy is Hf +0.141, Fe +0.080, Te +0.013. That splits what two elements cause together equally between them, and would add up to the first part if second order were exact.", "Orbital moments are means over a site's atoms, projected on orthogonalised (Löwdin) atomic orbitals, in second variation, and positive where parallel to the atom's spin.", "The dipolar part is summed over the spin density of the run without spin–orbit coupling. It leaves out each atom's field on itself, taking an atom to be all the points that lie nearest to it.", "In its projected form, r²SCAN sees the spin density only along the direction that is being tested, so a tilt of the spins away from that direction has no exchange field.", "The finest k-mesh has 7,425 points. The directions' energies are summed on it by tetrahedra, which have no smearing but converge more slowly with the k-mesh. The density, the spin and orbital moments and the elements' shares have a Gaussian smearing of 0.1 eV. The PAW data and the cutoff, of 561 eV, are the defaults of the DFT code.", "The remaining notes are on the crystal's structure and ground state.", "The magnetic order is undecided, since the lowest states are too close to rank with confidence."]}, "run_times": {"this_property": ["r²SCAN single point (9 atoms, 275 k-points, spin-polarised): 61 s on 4 vCPUs (Intel Xeon).", "NumPy and SciPy, dipolar sum over the spin density: 6 s on 4 vCPUs (Intel Xeon).", "r²SCAN single point with force-theorem magnetic anisotropy, continued from the converged state, 2 runs (9 atoms, 275 k-points, spin-polarised): 7.4 min (2,200-point k-mesh for the non-self-consistent bands) and 16 min (7,425-point k-mesh for the non-self-consistent bands) on 4 vCPUs (Intel Xeon).", "Together these used 99 vCPU-minutes."]}}